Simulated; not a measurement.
{"formula": "GdTa3O9", "space_group": "Pnma", "property": "refractive index and optical absorption", "method": {"name": "r²SCAN by independent particles, moved to HSE06's gap, without excitons, local fields, phonons or spin–orbit coupling", "program": "dft", "known_error": "We have no test on magnets, and in our tests on 54 other crystals with direct gaps over 1.2 eV, it missed the refractive index measured below the gap by 3% on average."}, "notes": ["In a magnet one shift for all transitions is crude, and those within an ion's own shell, which colour many such crystals, are missing. r²SCAN misplaces the f levels of Gd, so the transitions from or to them are unreliable.", "The onsets share the error of HSE06's gap. In our tests on 35 oxides of early transition metals to which it gave over 4 eV, HSE06's gap was always wider than the measured one, mostly an edge of absorption, by 1.0 eV on average.", "The remaining notes are on the crystal's structure and ground state.", "In a wide-gap oxide of Ti, V, Nb, Ta, Mo or W, the gap in r²SCAN is typically 0 to 15% below the measured edge of absorption, by our tests.", "r²SCAN can choose the wrong magnetic order, or give one to a crystal that really has none."], "caution": "The crystal's structure or ground state is in some doubt; see the notes after the results.", "values": {"refractive_index_at_long_wavelengths": 2.18, "electronic_permittivity": 4.76, "refractive_index_at_589_nm": 2.24, "refractive_index_at_589_nm_by_polarisation": {"along a": 2.22, "along b": 2.29, "along c": 2.2}, "birefringence_at_long_wavelengths": 0.077, "birefringence_at_589_nm": 0.089, "abbe_number": 31, "onset_of_direct_absorption_at_1_per_μm_eV": 4.73, "onset_above_band_gap_eV": 0.41, "onset_of_direct_absorption_at_10_per_μm_eV": 5.1, "direct_absorption_at_589_nm_per_μm": 0, "efficiency_of_an_ideal_solar_cell_0.5_μm_thick_by_direct_absorption_percent": 0.0}, "structure": {"cell": {"a": 6.453, "b": 7.604, "c": 12.496}, "sites": [["Gd", "4c", 0.0561, 0.25, 0.4686], ["Ta", "4a", 0, 0, 0], ["Ta", "8d", 0.204, 0.0024, 0.7133], ["O", "4c", 0.1649, 0.25, 0.6714], ["O", "4c", 0.2997, 0.25, 0.1947], ["O", "4c", 0.4296, 0.25, 0.4735], ["O", "8d", 0.015, 0.0432, 0.8429], ["O", "8d", 0.1047, 0.0333, 0.332], ["O", "8d", 0.207, 0.5298, 0.5376]], "relaxed_in": "r²SCAN", "starting_structure": "a calculated one from the Alexandria database"}, "ground_state": {"method": "r²SCAN", "program": "dft", "energy_above_hull_meV_per_atom": 10, "magnetic_order": "antiferromagnetic", "kind_of_order_is_decided_in_this_method": false}, "notes_on_the_results": {"notes": ["Every transition is moved up by 1.04 eV, which makes the least direct gap 4.32 eV, as in HSE06. That is also its band gap.", "The transition across r²SCAN's least direct gap, at Γ, is weak: its Kane energy 2|p|²/m is 0.04 eV, as a mean over polarisations (0.00 along a, 0.13 along b and 0.00 along c). The first transition at that point whose mean Kane energy is 1 eV or more lies 0.72 eV higher.", "Direct absorption that is under 1 per μm, but can still matter in a thick piece, begins at the least direct gap of 4.32 eV.", "Some polarisation reaches 1 per μm at 4.67 eV, and at 4.78 eV all of them do, a spread of 0.11 eV. By axis, it is first reached at 4.76 eV along a, 4.67 eV along b and 4.78 eV along c.", "Up to 11 eV, the mean ε₂, smoothed by 0.1 eV, has a peak of 6.3 at 6.4 eV.", "The remaining notes are on the crystal's structure and ground state.", "The crystal lies 10 meV per atom above another structure of this formula, one from the Materials Project in space group P2_1/m.", "The magnetic order is undecided, since the lowest states are too close to rank with confidence."]}, "run_times": {"this_property": ["HSE06 single point with band energies (52 atoms, 12 k-points, bands at 6 k-points, spin-polarised): 2.9 min on 32 vCPUs (Intel Xeon).", "r²SCAN single point with independent-particle optics (52 atoms, 72 k-points, 36-point k-mesh for the optics, 469 bands, k·p interpolation between the k-points, spin-polarised): 5.4 min on 16 vCPUs (AMD EPYC).", "r²SCAN single point with independent-particle optics (52 atoms, 72 k-points, 1 k-point for the optics, 185 empty bands, spin-polarised): 5.6 min on 16 vCPUs (AMD EPYC).", "Together these used 4.5 vCPU-hours."]}}